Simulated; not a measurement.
{"material": "amorphous Sr₀.₆Ta₀.₄O₁.₆ on monolayer MoS₂", "family": "amorphous insulators on monolayer channels", "design": {"channel": "MoS2", "host": "Sr", "guest": "Ta", "share": 0.4, "nitrogen": 0}, "what": "band alignment of amorphous Sr₀.₆Ta₀.₄O₁.₆ and monolayer MoS₂, as the mean of 16 stacks", "method": "A stack is periodic, with one perfect trigonal prismatic sheet of 12 formula units between the two faces of a film of the insulator. The film was melted and quenched alone by the learned potential PET-MAD, with every mass set to 25 u, and four hydrogens on each face, which extra anions balance (two H₂O in an oxide). Restraints kept it within 21 Å, the anions apart, and each hydrogen on an anion near its face. That potential, with D3's dispersion, laid the sheet on the film and set the stack's height. Then r²SCAN+rVV10 relaxed its atoms for up to about eight steps at Γ, and r²SCAN at one other k-point lined up the sheet and the film's middle by the potentials at their atoms. The insulator's edges are medians over 6 cells of the glass alone, which PET-MAD quenched and r²SCAN relaxed. They are from PBE0 with 1/ε∞ of exact exchange, in one snapshot of PET-MAD's zero-point and 300 K vibrations. The sheet is cut from the 2H crystal, as r²SCAN+rVV10 relaxes that. Its edges are the free sheet's in HSE06, each moved as spin–orbit coupling moves r²SCAN's. The code is our DFT code, but for the crystal, the spin–orbit shifts and the glass's ε∞, which are VASP's. The optical permittivity is from r²SCAN in VASP.", "check_against_measurements": {"summary": "This method failed its check, against 20 barriers for holes by photoemission on MoS₂ and WS₂ of one or more layers. A change of insulator was 1.31 eV off (root mean square), where 0.5 was allowed and predicting no change gives 1.28. The values were 1.0 eV off, and the worst, one each of TiO₂ and ZnO, 2.5 eV. Three changes of channel on silica were 0.95 eV off, against 0.57. Six conduction edges by internal photoemission were from 0.4 eV too low to 1.4 eV too high. These figures are from before hydrogen was tethered to the anions in the melt. The channel's gap, which the barrier for electrons subtracts, is unchecked, as are the density, the permittivity and the bonds.", "properties": {}}, "caveats": ["The barriers rest on the dipoles of the film's faces, which the potential and the assumed amount of hydrogen set, and the standard errors leave that out. The potential feels no long-range field, and nothing keeps a film unpolarised. So a stack's barriers are for the film's middle, between faces whose own can differ by 2 eV. An insulator that is grown on a sheet may meet it quite differently, and its screening of the sheet's gap isn't included.", "A stack has a gap if r²SCAN gives it over 0.3 eV at its one k-point. The others are averaged in, and the mean is unsound if they are the majority.", "By our own rule, a cell is partly crystallised if its cations' strongest Bragg peak is over half a perfect crystal's. Glassy ones have 0.15 to 0.4 of it, and some lie between.", "The hybrid's gaps of these glasses can miss those of real films by about 2 eV either way. Silica's is 9.9 eV against a measured 8.9 (Afanas'ev and Stesmans, 2000).", "The quick quench leaves defects in some films, such as molecules of water, or silicon with under four anions."], "percent_of_stacks_with_a_gap": 100.0, "channel_gap_ev": 2.088, "values": {"electron_barrier_ev": 3.399, "hole_barrier_ev": 0.674, "insulator_gap_ev": 6.162, "density_g_cm3": 5.596, "optical_permittivity": 3.178}, "standard_errors_of_sampling": {"electron_barrier_ev": 0.113, "hole_barrier_ev": 0.125, "insulator_gap_ev": 0.085, "density_g_cm3": 0.055, "optical_permittivity": 0.037}, "standard_deviation_between_stacks_ev": 0.35, "with_the_glass_edges_from": {"r2scan": {"electron_barrier_ev": 2.717, "hole_barrier_ev": -0.765}, "hse06": {"electron_barrier_ev": 3.004, "hole_barrier_ev": -0.072}, "dielectric_dependent_pbe0_at_rest": {"electron_barrier_ev": 3.53, "hole_barrier_ev": 0.684}}, "partly_crystallised_but_counted_with_the_rest": {"stacks": "0 of 16", "cells_of_the_glass": "0 of 6"}, "estimate_for_four_sheets": {"how": "No such stack was calculated. Four free sheets' edges are placed by the potentials at their outermost sheet's atoms, in the monolayer's line-up. They are from a 6×6 k-mesh, which can widen the gap by about 0.1 eV.", "electron_barrier_ev": 3.407, "hole_barrier_ev": 1.214, "channel_gap_ev": 1.541}, "definitions": "The barrier for holes is the channel's valence edge less the insulator's, and that for electrons is the insulator's conduction edge less the channel's. By our own rule, the glass's valence edge passes over one filled level for every 20 anions, which in oxides usually puts it 0.2 to 0.7 eV under the highest, and with nitrogen can put it further. Its conduction edge passes over up to as many empty levels that are spread over fewer than ten atoms.", "run_times": ["r²SCAN and HSE06 on the channel in our DFT code, 2 runs (3 to 12 atoms): 8 to 30 s each on 16 vCPUs (AMD EPYC, Intel Xeon).", "melt, quench and vibrations of the glass with PET-MAD, 6 runs (104 atoms): 2,223 to 2,954 s each on 4 vCPUs (AMD EPYC).", "r²SCAN relaxation of the glass in our DFT code, 6 runs (104 atoms): 167 to 684 s each on 16 vCPUs (AMD EPYC).", "levels of the glass in our DFT code, once with HSE06 and twice with dielectric-dependent PBE0, 6 runs (104 atoms): 292 to 450 s each on 16 vCPUs (AMD EPYC).", "melt and quench of the film with PET-MAD, 16 runs (116 atoms): 788 to 2,060 s each on 4 vCPUs (AMD EPYC, Intel Xeon).", "relaxation of the sheet on the film with PET-MAD and D3, 16 runs (152 atoms): 304 to 1,054 s each on 4 vCPUs (AMD EPYC, Intel Xeon).", "r²SCAN+rVV10 relaxation of the stack in our DFT code, 16 runs (152 atoms): 74 to 151 s each on 16 vCPUs (AMD EPYC, Intel Xeon)."]}